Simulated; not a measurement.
{"formula": "PdInIrO6", "space_group": "P-31c", "property": "Bader charges", "method": {"name": "r²SCAN, with Bader's analysis of the density", "program": "our DFT code", "known_error": "In our tests on over 100 crystals, our DFT code's and VASP's mean charges of an element differed by 0.01 e in the median, and by about 0.3 e at most, in perchlorates, where our DFT code's match a calculation with all the electrons."}, "notes": ["A Bader charge is not an oxidation state: in a salt it's usually smaller, and in an alloy it also counts how the atoms share the space.", "Our own script averages the atoms' charges, and gives any maximum of the density on a bond between two like atoms of a non-metal or metalloid to those atoms.", "Electrons between the atoms, as in an electride, count as an atom's unless the density has a maximum there.", "The values leave out spin–orbit coupling.", "The remaining notes are on the crystal's structure and ground state.", "Without a U, r²SCAN can turn an insulating oxide or halide with moments into a metal.", "The magnetic orders were compared without spin–orbit coupling, which is strong on Ir, and can change which is lowest.", "r²SCAN can give a metal moments that are too large, or that the real one lacks, and can choose the wrong order."], "caution": "The crystal's structure or ground state is in some doubt; see the notes after the results.", "structure": {"cell": {"a": 5.157, "c": 9.037}, "sites": [["Pd", "2c", "1/3", "2/3", 0.25], ["In", "2b", 0, 0, 0], ["Ir", "2d", "2/3", "1/3", 0.25], ["O", "12i", 0.0063, 0.3576, 0.6327]], "relaxed_in": "r²SCAN", "starting_structure": "a calculated one from the Alexandria database"}, "values": {"mean_charges_e": {"Pd": 1.53, "In": 2.03, "Ir": 2.08, "O": -0.94}, "mean_basin_volumes_Å3": {"Pd": 10.8, "In": 12.1, "Ir": 11.2, "O": 11.7}}, "ground_state": {"method": "r²SCAN", "program": "our DFT code", "energy_above_hull_meV_per_atom": 106, "magnetic_order": "antiferromagnetic", "kind_of_order_is_decided_in_this_method": false}, "notes_on_the_results": {"notes": ["The remaining notes are on the crystal's structure and ground state.", "The magnetic order is undecided, since the lowest states are too close to rank with confidence.", "The Ir ions lie on a symmetry axis and, by a rough count from the net moment, may have their d level partly filled. Uniform strains that split it led to no clearly lower state, but no run started from a Jahn–Teller distortion that alternates from ion to ion. So r²SCAN could have missed a gap that needs such a distortion, or an order of the orbitals or charges.", "Spin–orbit coupling takes the ground state's density of states at the Fermi level from 0.26 to 0.00 per eV per atom."]}, "run_times": {"this_property": ["Our DFT code, r²SCAN single point with Bader charges (18 atoms, 600 k-points, spin-polarised): 71 s on 16 vCPUs (Intel Xeon)."]}}